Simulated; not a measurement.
{"formula": "MgZnSeS", "space_group": "R3m", "property": "point defect", "of": {"defect": "S vacancy"}, "method": {"name": "DD-RSH-CAM supercell at one k-point, with the atoms held where r²SCAN left them after a search in PBEsol, and corrected for its size", "program": "VASP 6.6.1, with our DFT code for the band gap and the permittivities, and pydefect 0.10.1 for the correction", "known_error": "Seven anion vacancies' levels were 0.2 eV from measured ones on average."}, "notes": ["Charges from +2 to −2 were calculated, in a supercell of 48 atoms whose images lie 10.6 Å apart. There, at one mean-value k-point, away from Γ, VASP relaxed 13 defect structures with PBEsol, and then, with r²SCAN, the best at each charge that the defect held. A relaxation stops, often at its first step in the second functional, once it is predicted to gain under 4 meV more in the first or 8 meV in the second, and that gain is counted. One that runs out of steps may have up to 50 meV left. The size correction (after Kumagai and Oba) uses a static permittivity of 7.6 to 7.9 by axis.", "The remaining notes are on the crystal's structure and ground state.", "The gap in r²SCAN is typically 20 to 30% too narrow, by our tests."], "caution": "Some of these results are doubtful; see the notes after them.", "structure": {"cell": {"a": 4.011, "c": 19.619}, "sites": [["Mg", "3a", 0, 0, 0], ["Zn", "3a", 0, 0, 0.4923], ["Se", "3a", 0, 0, 0.8683], ["S", "3a", 0, 0, 0.3731]], "relaxed_in": "r²SCAN", "starting_structure": "a calculated one from the Alexandria database"}, "values": {"host_band_gap_eV": 3.86, "stable_charges": [2, 0, -1], "further_charges_may_be_stable": true, "transition_levels": [{"charges": "+2/0", "above_valence_band_eV": 1.9, "below_conduction_band_eV": 1.96}, {"charges": "0/-1", "above_valence_band_eV": 3.76, "below_conduction_band_eV": 0.1}]}, "ground_state": {"method": "r²SCAN", "program": "our DFT code", "energy_above_hull_meV_per_atom": 26, "magnetic_order": "none"}, "notes_on_the_results": {"notes": ["VASP then ran DD-RSH-CAM on five of the defect's structures and on the perfect cell, with the atoms held. Those are the states that were stable in r²SCAN or might become so, and the hybrid hasn't tested any other charge. The valence-band top is the perfect cell's highest level, moved by r²SCAN's step from its k-point to the true top, and the gap of 3.9 eV is DD-RSH-CAM's by our DFT code. DD-RSH-CAM's share of exact exchange falls from 100% at short range to 20% at long range, which is the inverse of the crystal's electronic permittivity, and is half way between at 0.4 Å.", "As the Fermi level rises through the gap, the defect's charge goes from +2 to 0, then −1. (+2/0) lies 1.90 eV above the valence-band top and 1.96 eV below the conduction-band bottom. It takes more than one electron at once (negative U), and there the charge +1 lies 0.18 eV higher. (0/−1) lies 3.76 eV above the valence-band top and 0.10 eV below the conduction-band bottom.", "Counting from the valence-band top, the study from r²SCAN's energies, in HSE06's gap of 3.0 eV, has (+2/0) at 1.30 eV. That puts (+2/0) 1.73 eV below HSE06's conduction-band bottom.", "At a charge of +2, its nearest Zn (at first 2.34 Å away) moves about 0.65 Å outwards, and its 3 nearest Mg (at first 2.44 Å away) move about 0.65 Å outwards. At a charge of 0, its nearest Zn (at first 2.34 Å away) moves about 0.6 Å inwards, and its 3 nearest Mg (at first 2.44 Å away) move about 0.2 Å inwards. At a charge of −1, with one unpaired electron and 58% of the atoms' spin on one Zn and three Mg, its nearest Zn (at first 2.34 Å away) moves about 0.7 Å inwards, and its 3 nearest Mg (at first 2.44 Å away) move about 0.25 Å inwards.", "The study in r²SCAN has these doubts, which the hybrid hasn't tested. With the Fermi level at the valence-band top, Se on S's site and a distant vacancy of Se together cost 0.5 eV less, so there this vacancy may turn into such a pair.", "The level (0/−1) lies so near the conduction-band bottom that the charge −1 may not be stable."]}, "run_times": {"this_property": ["Our DFT code, r²SCAN DFPT permittivity and Born charges with their ground state (4 atoms, 196 k-points, further k-points of its own for the field's response): 22 s on 4 vCPUs (AMD EPYC).", "Our DFT code, RPA@r²SCAN dielectric matrix at one q-point with its ground state (4 atoms, 4 k-points, 818 empty bands, 150 eV screening cutoff): 8 s on 4 vCPUs (AMD EPYC).", "Our DFT code, DD-RSH-CAM single point (4 atoms, 108 k-points): 15 s on 16 vCPUs (AMD EPYC).", "Our DFT code, r²SCAN single point (4 atoms, 108 k-points): 4 s on 4 vCPUs (AMD EPYC).", "Our DFT code, HSE06 single point (4 atoms, 108 k-points): 11 s on 16 vCPUs (AMD EPYC).", "Our DFT code, r²SCAN single point with band energies (4 atoms, 196 k-points, bands at 4 k-points): 5 s on 4 vCPUs (AMD EPYC).", "Our DFT code, r²SCAN DFPT Γ-point phonons, permittivity and Born charges with their ground state (4 atoms, 196 k-points, further k-points of its own for the field's response): 27 s on 4 vCPUs (AMD EPYC).", "pydefect, finite-size charge corrections, 18 runs: 1 to 4 s each on 4 vCPUs, summing to 38 s.", "Its runs, timed or not, include those on the perfect crystal, and the semilocal search for the defect's structures."]}}